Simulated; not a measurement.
{"formula": "Sr2Ga", "space_group": "Cmcm", "property": "orbital make-up of the electronic states", "method": {"name": "r²SCAN, with Löwdin's projections of the states", "program": "our DFT code", "known_error": "In our tests on 61 crystals, our DFT code and VASP agreed within 0.05 eV on a centre and 1 point on a share nine times in ten, but another choice of orbitals often changes a share by 10 to 60% of itself, and typically moves a centre by 0.1 eV, or by 0.3 for an early metal's d and 0.7 for a metal's p."}, "notes": ["Our DFT code projects the states on free atoms' orbitals, made orthogonal by Löwdin's method, and our own script averages over energy, so counts and shares are approximate."], "caution": "Some of these results are doubtful; see the notes after them.", "structure": {"cell": {"a": 4.852, "b": 21.775, "c": 4.486}, "sites": [["Sr", "4c", 0, 0.0736, 0.25], ["Sr", "4c", 0, 0.3106, 0.25], ["Ga", "4c", 0, 0.4684, 0.25]], "relaxed_in": "r²SCAN", "starting_structure": "a calculated one from the Alexandria database"}, "values": {"filled_shells": null, "shares_at_the_fermi_level_percent": null}, "ground_state": {"method": "r²SCAN", "program": "our DFT code", "energy_above_hull_meV_per_atom": 33, "magnetic_order": "ferromagnetic", "kind_of_order_is_decided_in_this_method": false}, "notes_on_the_results": {"notes": ["A run for this analysis departs from the ground state's: a moment differs by 0.20 μB. So one of the two isn't converged, or they are in different states. For that reason its figures, which follow, don't count as the crystal's values. Filled states per atom, of the shells that this analysis covers, with their centre, and in brackets their mean energies around the 10% and the 90% mark: Ga 4s, 1.4 electrons at −5.87 eV (−7.75 to −2.53); Ga 4p, 2.9 electrons at −1.54 eV (−5.03 to −0.27). Energies are from the Fermi level, and states are counted down to −17 eV. A shell may have gaps between its marks, and a little weight in a distant band can pull either one far out.", "A run for this analysis departs from the ground state's: a moment differs by 0.20 μB. So one of the two isn't converged, or they are in different states. For that reason its figures, which follow, don't count as the crystal's values. States at the Fermi level, per eV and per atom of each element: Sr 4d 0.732, Ga 4s 0.023 and Ga 4p 0.606. So the states there are 61% Sr 4d, 1% Ga 4s, 25% Ga 4p and 13% in other orbitals. The d shell of Sr is wide enough to take in part of its neighbours' states, so its share can be too high. All the states, of both spins, per eV and atom: 0.801 at the Fermi level. Below it they average 0.849 over 0.3 eV and 0.727 over 1.5 eV, and above it 0.976 and 0.964. Within 1.5 eV of the Fermi level, and averaged over about 0.1 eV, that density is highest (1.16) at +0.45 eV. It is lowest (0.53) at −1.20 eV.", "The remaining notes are on the crystal's structure and ground state.", "Another structure of this formula, one from Alexandria in space group C2/m, lies 24 meV per atom below the crystal.", "The magnetic order is undecided, since a rougher run with opposed spins, which are slight within the atomic spheres, ended near or below parallel spins and wasn't followed up. DFT often gives a metal weak moments that the real one lacks, so this one's may not be real."]}, "run_times": {"this_property": ["Our DFT code, r²SCAN single point with density of states, 4 runs (6 atoms, 2,940-point k-mesh for the density of states, spin-polarised): from 91 s to 2.8 min (both of those: 1,452 k-points) on 16 vCPUs, summing to 9.0 min.", "Of these, the runs added for the analysis of the shells (methods run: r²SCAN) used 60 vCPU-minutes.", "Of these, the runs added for the analysis of the Fermi level (methods run: r²SCAN) used 84 vCPU-minutes.", "A calculation may also rest on runs that weren't added for it."]}}